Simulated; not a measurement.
{"formula": "Cs3CoBr5", "space_group": "I4/mcm", "property": "band gap", "method": {"name": "HSE06, without phonons or spin–orbit coupling", "program": "dft", "known_error": "In our tests on 44 magnetic insulators of 3d metals, HSE06 missed the measured gap, mostly an edge of absorption, by 0.7 eV on average, and was usually too wide."}, "notes": ["The least direct gap is taken within one spin.", "Excitations within a partly filled d shell can absorb light far below this gap.", "Coordinates of k are in the reciprocal axes of the conventional cell.", "The remaining notes are on the crystal's structure and ground state.", "r²SCAN+U+rVV10 can choose the wrong magnetic order, or give one to a crystal that really has none."], "caution": "The crystal's structure or ground state is in some doubt; see the notes after the results.", "values": {"band_gap_eV": 4.05, "gap_type": "indirect", "valence_top_at": "zone-boundary point k = (0.5, 0.5, 0)", "conduction_bottom_at": "zone-boundary point k = (0, 0, 1)", "least_direct_gap_eV": 4.08, "least_direct_gap_at": "zone-boundary point k = (0, 0, 1)", "sizes_of_the_largest_moments_within_atomic_spheres_μB": {"Co": 2.6}}, "structure": {"cell": {"a": 9.471, "c": 15.133}, "sites": [["Cs", "4a", 0, 0, 0.25], ["Cs", "8h", 0.1577, 0.6577, 0], ["Co", "4b", 0, 0.5, 0.25], ["Br", "4c", 0, 0, 0], ["Br", "16l", 0.1453, 0.6453, 0.3437]], "relaxed_in": "r²SCAN+U+rVV10 (U = 2.3 eV on Co)", "starting_structure": "a measured one from the Crystallography Open Database"}, "ground_state": {"method": "r²SCAN+U+rVV10", "program": "dft", "energy_above_hull_meV_per_atom": 0, "band_gap_eV": 3.09, "magnetic_order": "ferromagnetic", "kind_of_order_is_decided_in_this_method": false}, "notes_on_the_results": {"notes": ["Both edges belong to the minority spin.", "The remaining notes are on the crystal's structure and ground state.", "The magnetic order is undecided, since the lowest states are too close to rank with confidence.", "The gap depends on the order: in r²SCAN+U+rVV10 and on the same k-points, another state, with opposed spins and no net moment, has a gap that is 0.08 eV wider."]}, "run_times": {"this_property": ["HSE06 single point with band energies (18 atoms, 2×2×2 k-mesh, bands at 2 k-points, spin-polarised): 43 s on 16 vCPUs (AMD EPYC)."]}}